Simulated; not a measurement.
{"formula": "YbBi2O4Br", "space_group": "P4/mmm", "property": "phonon spectrum", "method": {"name": "harmonic phonons by finite displacements in r²SCAN", "program": "The DFT code for the forces and phonopy 4.13 for the interpolation, with our own scripts for the force constants and sums", "known_error": "In our tests of r²SCAN on magnetic insulators, mostly with a U, the highest optical frequency at Γ, without any longitudinal shift, was typically 1% from the measured one and at worst 35% (17 crystals), and the entropy, which lacks the spins' part, up to 22% too low (4)."}, "notes": ["The force constants are from frozen waves at 8 distinct wavevectors, on a superlattice that is at least 7 Å across.", "Its magnetic state has less symmetry than its space group, as has any distortion that comes with it, which can split modes, and where it makes two kinds of one named point, the softer is listed.", "The LO–TO splitting is from Born charges and ε∞ found by perturbation theory with PBEsol+U, on the crystal as relaxed in PBEsol+U, with a U of 5.4 eV on Yb, so the longitudinal modes and the highest frequency are less sure than the rest.", "The sums over the modes are given whether or not the crystal survives to each temperature, and leave out anharmonicity, thermal expansion and the spins' part.", "An instability between the calculated wavevectors could be missed, as could a weak one to a uniform strain.", "The Debye temperature is that of a Debye spectrum with the same mean frequency, and can lie far from the usual one, which rests on the sound waves.", "A negative frequency is an imaginary one.", "Wavevectors q are in the reciprocal axes of the conventional cell.", "The vibrations are calculated without spin–orbit coupling, which can shift them with such heavy atoms.", "The remaining notes are on the crystal's structure and ground state.", "r²SCAN binds trivalent Yb too weakly, by about 0.6 eV for each Yb atom beyond its usual error, and divalent YbCl₂ by 0.4, in our tests against measurement. It also puts Yb's filled 4f levels too high, which narrows the gap of a compound of divalent Yb or closes it.", "Beside the open 4f shell of trivalent Ce, Eu or Yb, the gap in r²SCAN usually opens at the 4f levels, and was 4 to 8 times too narrow in our tests on five oxides.", "r²SCAN can choose the wrong magnetic order, or give one to a crystal that really has none."], "caution": "Some of these results are doubtful; see the notes after them.", "structure": {"cell": {"a": 3.853, "c": 9.241}, "sites": [["Yb", "1a", 0, 0, 0], ["Bi", "2h", 0.5, 0.5, 0.2667], ["O", "4i", 0, 0.5, 0.1462], ["Br", "1b", 0, 0, 0.5]], "relaxed_in": "r²SCAN", "starting_structure": "a measured one from the Crystallography Open Database"}, "values": {"has_imaginary_modes": false, "highest_frequency_cm-1": 589, "optical_frequencies_at_gamma_cm-1": [58, 58, 72, 72, 80, 106, 106, 125, 185, 273, 274, 277, 277, 315, 419, 433, 463, 463, 469, 469, 546], "frequencies_at_zone_boundary_cm-1": {"Z": [23, 23, 40, 49, 49, 74, 74, 92, 106, 106, 136, 185, 272, 272, 278, 278, 315, 433, 462, 462, 469, 469, 516, 546], "X": [71, 73, 74, 75, 76, 90, 99, 102, 104, 146, 163, 164, 258, 371, 371, 385, 389, 400, 401, 432, 456, 488, 492, 515], "R": [72, 72, 75, 75, 82, 88, 91, 103, 109, 136, 162, 168, 259, 371, 372, 383, 389, 400, 401, 431, 458, 487, 487, 520], "M": [80, 99, 99, 102, 102, 113, 113, 127, 134, 134, 176, 176, 180, 246, 247, 279, 280, 280, 399, 400, 466, 531, 559, 589], "A": [81, 100, 100, 101, 101, 113, 118, 121, 135, 135, 175, 175, 180, 246, 247, 279, 280, 280, 399, 399, 469, 529, 567, 583]}, "dispersion_cm-1": {"(ζ, 0, 0)": {"ζ = 0": [0, 0, 0, 58, 58, 72, 80, 85, 106, 110, 125, 185, 273, 274, 277, 315, 404, 419, 433, 463, 463, 469, 528, 546], "ζ = 1/8*": [-6, 32, 50, 61, 73, 74, 81, 90, 106, 110, 132, 178, 285, 288, 298, 313, 404, 410, 437, 459, 465, 466, 520, 543], "ζ = 1/4*": [30, 55, 67, 74, 79, 84, 94, 99, 105, 119, 147, 168, 299, 317, 318, 338, 395, 403, 447, 447, 457, 473, 503, 533], "ζ = 3/8*": [58, 68, 70, 76, 77, 91, 99, 104, 106, 137, 159, 163, 272, 352, 356, 363, 388, 401, 426, 443, 455, 486, 490, 521], "ζ = 1/2": [71, 73, 74, 75, 76, 90, 99, 102, 104, 146, 163, 164, 258, 371, 371, 385, 389, 400, 401, 432, 456, 488, 492, 515]}, "(ζ, ζ, 0)": {"ζ = 0": [0, 0, 0, 58, 58, 72, 80, 85, 106, 110, 125, 185, 273, 274, 277, 315, 404, 419, 433, 463, 463, 469, 528, 546], "ζ = 1/8*": [11, 39, 69, 72, 77, 78, 83, 93, 106, 118, 133, 174, 272, 276, 312, 334, 403, 423, 430, 441, 450, 479, 519, 548], "ζ = 1/4*": [51, 69, 79, 87, 90, 96, 99, 107, 126, 144, 148, 158, 256, 271, 302, 346, 377, 389, 424, 426, 447, 498, 515, 565], "ζ = 3/8*": [79, 88, 91, 95, 98, 102, 114, 124, 128, 146, 167, 168, 216, 260, 287, 290, 302, 314, 409, 418, 458, 519, 548, 582], "ζ = 1/2": [80, 99, 99, 102, 102, 113, 113, 127, 134, 134, 176, 176, 180, 246, 247, 279, 280, 280, 399, 400, 466, 531, 559, 589]}, "(0, 0, ζ)": {"ζ = 0": [0, 0, 0, 58, 58, 72, 72, 106, 106, 111, 125, 186, 273, 274, 277, 277, 315, 433, 463, 463, 469, 469, 513, 546], "ζ = 1/8*": [8, 8, 14, 57, 57, 73, 73, 106, 106, 107, 128, 186, 273, 273, 277, 278, 315, 433, 463, 463, 469, 469, 514, 546], "ζ = 1/4*": [15, 15, 27, 54, 54, 73, 73, 101, 106, 106, 132, 186, 273, 273, 277, 278, 315, 433, 462, 462, 469, 469, 514, 546], "ζ = 3/8*": [21, 21, 37, 51, 51, 74, 74, 95, 106, 106, 135, 185, 272, 273, 278, 278, 315, 433, 462, 462, 469, 469, 515, 546], "ζ = 1/2": [23, 23, 40, 49, 49, 74, 74, 92, 106, 106, 136, 185, 272, 272, 278, 278, 315, 433, 462, 462, 469, 469, 516, 546]}}, "density_of_states": {"bin_width_cm-1": 40, "percent_of_modes": [1, 13, 22, 9, 5, 1, 5, 7, 5, 5, 10, 6, 6, 5, 1]}, "mean_frequency_cm-1": 252, "mean_frequency_by_element_cm-1": {"Yb": 124, "Bi": 115, "O": 395, "Br": 86}, "debye_temperature_of_the_mean_frequency_K": 484, "widest_gap_cm-1": 0, "zero_point_energy_meV_per_atom": 46.9, "vibrational_free_energy_meV_per_atom": {"50 K": 46, "100 K": 43, "200 K": 27, "298 K": 2, "600 K": -115, "1000 K": -328}, "vibrational_entropy_J_per_K_mol_atoms": {"50 K": 3.6, "100 K": 10.0, "200 K": 20.6, "298 K": 28.6, "600 K": 44.5, "1000 K": 57.0}, "isochoric_heat_capacity_J_per_K_mol_atoms": {"50 K": 6.6, "100 K": 12.0, "200 K": 18.4, "298 K": 21.4, "600 K": 23.9, "1000 K": 24.6}, "isochoric_specific_heat_at_298_K_J_per_g_K": 0.232, "mean_on_site_force_constant_N_per_m": {"Yb": 186, "Bi": 216, "O": 157, "Br": 37}, "rms_displacement_along_one_axis_at_298_K_Å": null, "rms_displacement_along_one_axis_at_0_K_Å": null, "rms_displacement_by_axis_at_298_K_Å": null}, "ground_state": {"method": "r²SCAN", "program": "dft", "energy_above_hull_meV_per_atom": 0, "magnetic_order": "antiferromagnetic"}, "notes_on_the_results": {"notes": ["No mode is imaginary at the wavevectors that were calculated. Between them the interpolation dips to 8i cm⁻¹ in a few modes, which is probably its own error. Calculated directly at q = (1/8, 0, 0), where it gave 6i, the lowest mode is 20 cm⁻¹.", "The optical frequencies at Γ are without the shift of the longitudinal modes, which takes none above the highest.", "The zone's boundary is listed only where a wave doubles the cell. The softest mode there has 66% of its kinetic energy on Bi and 26% on Yb, and moves the atoms mostly perpendicular to c.", "The spectrum has no gap wider than 6 cm⁻¹.", "The displacements are unsettled and may be far off, and the sums at 50 to 200 K are less sure than the rest, since they rest on the longest waves, which the interpolation makes too soft.", "The forces are those of its calculated antiferromagnetic order at 0 K.", "The dispersion's lines are in the reciprocal axes of the conventional cell, and run from Γ up to the wave that doubles the primitive cell. A point with * is interpolated, which is least sure for the lowest branches, and can make a real mode imaginary. At ζ = 0 the longitudinal modes have their shift for that direction. On a superlattice under 10 Å across, a low mode with * can be off by half or more, as one was in our test of HfVGe. The moments make some equivalent directions unlike. Each line is only one of those, and its indices don't say which. Here the interpolation may well make the lowest modes too soft."]}, "run_times": {"this_property": ["r²SCAN single point, 45 runs (spin-polarised): from 33 s (16 atoms, 192 k-points) to 47 min (64 atoms, 48 k-points) on 16 vCPUs, summing to 6.4 h.", "PBEsol+U single point, 4 runs (16 atoms, spin-polarised): from 11 s (24 k-points, light settings) to 22 s (40 k-points) on 4 vCPUs (AMD EPYC), summing to 66 s.", "PBEsol+U search for the lowest filling of the orbitals, 2 runs (16 atoms, 8 k-points, spin-polarised, light settings): 8 to 32 s each on 4 vCPUs (AMD EPYC).", "PBEsol+U relaxation (16 atoms, 40 k-points, spin-polarised, 6 steps): 66 s on 4 vCPUs (AMD EPYC).", "PBEsol+U relaxation (16 atoms, 160 k-points, spin-polarised, 2 steps): 28 s on 16 vCPUs (AMD EPYC).", "PBEsol+U single point with band energies, 2 runs (16 atoms, 160 k-points, spin-polarised): 19 s (bands at 24 k-points) and 27 s (bands at 64 k-points) on 16 vCPUs (AMD EPYC).", "PBEsol+U DFPT permittivity and Born charges with their ground state (16 atoms, 84 k-points, 504-point k-mesh for the field's response in a reduced basis, spin-polarised): 6.7 min on 16 vCPUs (AMD EPYC).", "phonopy, phonon spectrum and thermal properties from given force constants (8 atoms): 3 s on 4 vCPUs (AMD EPYC).", "r²SCAN single point, with its SCF unconverged (64 atoms, 48 k-points, spin-polarised): 2.1 h on 16 vCPUs (AMD EPYC).", "phonopy, phonon density of states from given force constants (8 atoms): 3 s on 4 vCPUs (AMD EPYC).", "phonopy, phonon dispersion from given force constants (8 atoms): 2 s on 4 vCPUs (AMD EPYC).", "Together these used 138 vCPU-hours."]}}